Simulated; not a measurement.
{"formula": "Co4PtAl5", "space_group": "P4/mmm", "property": "magnetic ordering temperature, exchange couplings and magnons", "method": {"name": "r²SCAN linear response, with a classical Monte Carlo", "program": "The DFT code and UppASD 6.0.2"}, "notes": ["The spins are turned slightly, with all the electrons free to relax, and the energy is mapped on E = −Σ J e·e over pairs of unit vectors, so a positive J favours parallel spins.", "The Curie–Weiss temperature is much rougher than an ordering temperature, and can have the wrong sign where couplings compete.", "A coupling's neighbours are the number of such pairs that an atom of its first site has, on average.", "An element's sites are numbered as they come in the structure.", "The values leave out spin–orbit coupling.", "The remaining notes are on the crystal's structure and ground state.", "r²SCAN puts the magnetic metals Cr, Fe and Co too low in energy beside many of their compounds, so one that has been made can seem unstable, most of all where that element is among its competing phases.", "r²SCAN can give a metal moments that are too large, or that the real one lacks, and can choose the wrong order."], "caution": "Some of these results are doubtful; see the notes after them.", "structure": {"cell": {"a": 2.873, "c": 14.592}, "sites": [["Co", "2g", 0, 0, 0.2081], ["Co", "2g", 0, 0, 0.4033], ["Pt", "1a", 0, 0, 0], ["Al", "1d", 0.5, 0.5, 0.5], ["Al", "2h", 0.5, 0.5, 0.1159], ["Al", "2h", 0.5, 0.5, 0.3077]], "relaxed_in": "r²SCAN", "starting_structure": "a calculated one from the Alexandria database"}, "values": {"neel_temperature_K": 211, "mean_field_temperature_K": 309, "curie_weiss_temperature_K": 94, "model_keeps_the_order": true, "magnon_bandwidth_meV": 439, "fastest_magnon_speed_km_per_s": 79, "slowest_magnon_speed_km_per_s": 47, "mean_spins_with_what_they_induce_μB": {"Co1": 0.7, "Co2": 0.47}, "chief_couplings": [{"pair": "Co2–Co2", "distance_Å": 2.82, "neighbours": 1, "spins": "parallel", "J_meV": -1.4}, {"pair": "Co2–Co2", "distance_Å": 2.87, "neighbours": 2, "spins": "parallel", "J_meV": 2.9}, {"pair": "Co2–Co2", "distance_Å": 2.87, "neighbours": 2, "spins": "opposed", "J_meV": 0.8}, {"pair": "Co2–Co2", "distance_Å": 4.03, "neighbours": 4, "spins": "half opposed", "J_meV": -4.9}, {"pair": "Co2–Co2", "distance_Å": 4.06, "neighbours": 4, "spins": "opposed", "J_meV": -6.9}, {"pair": "Co1–Co2", "distance_Å": 2.85, "neighbours": 1, "spins": "parallel", "J_meV": 11.1}, {"pair": "Co1–Co2", "distance_Å": 4.05, "neighbours": 2, "spins": "opposed", "J_meV": -6.9}, {"pair": "Co1–Co2", "distance_Å": 4.05, "neighbours": 2, "spins": "parallel", "J_meV": -5.2}, {"pair": "Co1–Co2", "distance_Å": 5.67, "neighbours": 1, "spins": "parallel", "J_meV": 7.4}, {"pair": "Co1–Co1", "distance_Å": 2.87, "neighbours": 2, "spins": "opposed", "J_meV": 12.7}, {"pair": "Co1–Co1", "distance_Å": 2.87, "neighbours": 2, "spins": "parallel", "J_meV": 9.1}, {"pair": "Co1–Co1", "distance_Å": 4.06, "neighbours": 4, "spins": "opposed", "J_meV": -8.7}, {"pair": "Co1–Co1", "distance_Å": 6.07, "neighbours": 1, "spins": "parallel", "J_meV": 20.1}]}, "ground_state": {"method": "r²SCAN", "program": "dft", "energy_above_hull_meV_per_atom": 29, "magnetic_order": "antiferromagnetic"}, "notes_on_the_results": {"notes": ["The state that began with all its spins parallel has moments of quite other sizes, and lies 15 meV per spin above this order in r²SCAN, which is far less than in the model. So its spins don't follow the model, and none of these values can be relied on.", "In this calculation it is a metal.", "All of one atom's couplings add up to: Co1 +90.4, Co2 +67.4 meV. In such a sum each counts as positive where it favours this order. The model fades them out between 12 and 24 Å, and each sum is of the faded ones, though the chief couplings are given whole. Couplings that aren't listed change these sums markedly. Pairs that the crystal's symmetry relates have different couplings in this order, which no Heisenberg model on a rigid lattice would give. One cause may be that the order strains the cell, so that the pairs' lengths differ from those listed by up to 0.05 Å. The couplings are therefore averaged for all but the magnons, and then add up to: Co1 +89.4, Co2 +59.6 meV. In the model, parallel spins lie 33 meV per spin above this order, with the structure held.", "In the model this order is stable against every small turn, so no spiral, canting or other order lies lower.", "Moments this small change their size as they turn, which the model leaves out, so the temperatures may be wrong by a factor of two or more. Couplings that oppose this order cancel 45% of those that favour it. The Monte Carlo's figure is sensitive to errors in that share.", "The magnons are from linear spin-wave theory without anisotropy. The higher magnons would be broadened by the electrons' spin flips. The model holds these small moments at a fixed size, so its magnons may be far off.", "The response is on a k-mesh of 392 points, with a smearing of 0.1 eV.", "A metal's distant couplings converge slowly. In our test on 142 metals of up to 16 atoms, by the force theorem, a k-mesh 1.5 times as fine, with the couplings faded out by 36 Å, changed the mean-field temperature by a median 1%. It changed those stiffnesses and magnon speeds that we would give as values by a median 3%, and one in ten by over 14%, and it reversed the order's stability against small turns in 9 of the metals.", "The remaining notes are on the crystal's structure and ground state.", "In its magnetic order, a distortion strains the crystal by up to 1.7%, which is averaged out in the structure that is given."]}, "run_times": {"this_property": ["r²SCAN single point (20 atoms, 64 k-points, spin-polarised, light settings): 17 s on 4 vCPUs (AMD EPYC).", "r²SCAN single point with exchange couplings (20 atoms, 392 k-points, spin-polarised): 12 min on 16 vCPUs (Intel Xeon).", "UppASD, classical Heisenberg Monte Carlo temperature scan with the model's ground state and spin waves (8 spins and 7,694 couplings per cell, supercells of some thousands of spins): 12 min on 4 vCPUs (Intel Xeon).", "Together these used 4.0 vCPU-hours."]}}